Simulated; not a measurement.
{"formula": "C26H22O10", "space_group": "P-1", "property": "spin–orbit splittings at the band edges", "method": {"name": "r²SCAN with spin–orbit coupling", "program": "dft", "known_error": "In our tests on 11 semiconductors with no atom heavier than tellurium, r²SCAN's split-off energies were typically 5% under the measured ones (in Carrier and Wei, arXiv:cond-mat/0403409), while its gaps are usually too narrow, and its spin splittings have had only one test against measurement (Sakano et al., arXiv:1205.3005)."}, "notes": ["The bands, and so the gap, were made self-consistent with spin–orbit coupling, with no atom moved.", "The crystal has an inversion, which with time reversal keeps every level twofold, so no band's spins are split.", "Coordinates of k are in the reciprocal axes of the conventional cell.", "The remaining notes are on the crystal's structure and ground state.", "In a crystal of molecules, the gap in r²SCAN+rVV10 was typically 35 to 45% narrower than by G₀W₀ in our tests."], "values": {"r²SCAN_gap_without_the_coupling_eV": 2.78, "r²SCAN_gap_with_the_coupling_eV": 2.78, "valence_top_at": "near k = (0.5, 0.5, 0.17)", "conduction_bottom_at": "zone-boundary point k = (0.5, 0, 0.5)", "valence_spin_splitting_meV": 0, "valence_spin_splitting_coefficient_α_eV_Å": 0, "conduction_spin_splitting_meV": 0, "conduction_spin_splitting_coefficient_α_eV_Å": 0}, "structure": {"cell": {"a": 5.47, "b": 9.618, "c": 11.114, "alpha": 78.72, "beta": 77.08, "gamma": 81.35}, "sites": [["C", "2i", 0.0082, 0.3709, 0.0808], ["C", "2i", 0.0843, 0.0059, 0.6955], ["C", "2i", 0.1124, 0.1941, 0.8049], ["C", "2i", 0.1219, 0.6117, 0.0159], ["C", "2i", 0.1304, 0.8228, 0.1244], ["C", "2i", 0.1307, 0.4808, 0.0971], ["C", "2i", 0.1585, 0.0106, 0.2348], ["C", "2i", 0.1715, 0.6644, 0.4553], ["C", "2i", 0.2189, 0.1082, 0.7154], ["C", "2i", 0.2474, 0.7372, 0.0249], ["C", "2i", 0.2646, 0.9259, 0.1447], ["C", "2i", 0.2839, 0.4543, 0.1951], ["C", "2i", 0.3185, 0.6337, 0.5568], ["H", "2i", 0.0204, 0.2693, 0.1426], ["H", "2i", -0.0081, 0.7255, 0.4879], ["H", "2i", 0.1308, 0.5673, 0.4311], ["H", "2i", 0.1694, 0.9388, 0.6258], ["H", "2i", 0.2192, 0.2723, 0.8216], ["H", "2i", 0.2651, 0.0898, 0.2495], ["H", "2i", 0.2712, 0.7299, 0.3731], ["H", "2i", 0.3696, 0.3207, 0.3358], ["H", "2i", 0.4064, 0.1214, 0.6601], ["H", "2i", 0.3973, 0.4961, 0.6968], ["H", "2i", 0.4531, 0.9378, 0.0903], ["O", "2i", 0.238, 0.3415, 0.2806], ["O", "2i", 0.2984, 0.5077, 0.628], ["O", "2i", 0.4418, 0.5337, 0.1944], ["O", "2i", 0.4304, 0.7708, 0.9446], ["O", "2i", 0.4465, 0.7207, 0.5734]], "relaxed_in": "r²SCAN+rVV10", "starting_structure": "a measured one from the Crystallography Open Database"}, "ground_state": {"method": "r²SCAN+rVV10", "program": "dft", "energy_above_hull_meV_per_atom": 191, "magnetic_order": "none"}, "notes_on_the_results": {"notes": ["Without the coupling, neither edge is a threefold level that lies clear of the other bands, so no split-off energy is given.", "The remaining notes are on the crystal's structure and ground state.", "Its volume ends 9% smaller than in the measured structure from which it began. The calculation leaves out thermal and zero-point expansion."]}, "run_times": {"this_property": ["r²SCAN single point, 2 runs (58 atoms): 7 s (16 k-points) and 18 s (80 k-points) on 16 vCPUs (AMD EPYC).", "r²SCAN single point with band energies, 2 runs (58 atoms, 16 k-points): 8 s (bands at 36 k-points) and 22 s (bands at 80 k-points) on 16 vCPUs (AMD EPYC).", "r²SCAN+SOC single point with band energies (58 atoms, 16 k-points, with a search for the band edges over many further k-points): 23 s on 16 vCPUs (AMD EPYC).", "Together these used 21 vCPU-minutes."]}}